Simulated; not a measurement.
{"material": "amorphous SiO₂/largely crystalline HfO₂ with an oxide layer of 50% Sc and 50% Zr", "family": "dipole layers between amorphous silica and largely crystalline hafnia", "design": {"dopant": "Sc", "codopant": "Zr", "share": 50}, "added_cations_1e14_per_cm2": {"Sc": 3.63, "Zr": 3.63}, "method": "Learned potentials made this structure. NEP89 quenched the two films, and PET-MAD relaxed them, and then, with every mass set to 25 u, melted the middle of the stack at 5000 K, held it at 3200 K for 4.5 ps, cooled it to 1400 K in 9 ps and then to 100 K, and relaxed it. r²SCAN at 500 eV (PAW, Γ point, dipole correction) then relaxed it for up to 12 steps, towards 0.12 eV/Å. Atoms tagged 0 stayed where the potentials put them, and those tagged 2 moved as one body. The undoped stacks' and crystalline oxides' values were calculated beforehand in the DFT code, with the same PAW files. A threshold shift is the vacuum step of a blank, which is the same stack with a layer of HfO₂, less this stack's.", "check_against_measurements": "This method missed its check: for six elements, differences between mean shifts were 0.32 V off, where 0.25 was allowed and predicting no change gives 0.44. That supports a large change's direction, and not its size. The other quantities are unchecked. Measured with Sc alone, in other stacks: −0.05 V for a whole film of its oxide, with fixed charge taken out (Adachi et al., ECS Transactions 11(4), 157, 2007). No measured shift was compared for Zr.", "limits": "There is no silicon channel, gate metal or fixed charge, and the layer was put at the interface by hand. The potentials have no explicit long-range electrostatics. PET-MAD's energies favour large dipoles more than r²SCAN's do, so it probably exaggerates differences between layers. The slab's free faces can set its gap. The melt's height is fixed by an assumed volume for each oxide, which the added thickness mostly repeats.", "note": "This is one small glass. Its step scatters from glass to glass by 0.6 to 1.2 V, depending on the layer, so only the mean of many is a prediction. A state's shares are as the DFT code divides it among the atoms, and another division would give other shares.", "zero_of_the_shifts": "The blank only adds HfO₂ to HfO₂, which should shift nothing, yet its vacuum step lies 0.26 ± 0.05 V from that of the stack with no layer, for an unknown cause. So the zero of these shifts is unsure by about that much, and those from the blank were mostly more negative than the measured ones. This layer's mean shift is negative from the blank and positive from the stack with no layer, so the calculation doesn't show which way it moves a threshold.", "threshold_shift_of_all_cells_V": {"mean": -0.01, "standard_error": 0.059, "cells": 127, "mean_from_the_stack_with_no_layer": 0.251}, "r2SCAN": {"vacuum_step_hafnia_less_silica_eV": -1.921, "slab_gap_eV": 4.341, "highest_filled_state_shares": {"O": 0.95, "Si": 0.02, "Hf": 0.01, "Zr": 0.01, "Sc": 0.01}, "lowest_empty_state_shares": {"O": 0.38, "Si": 0.0, "Hf": 0.18, "Zr": 0.4, "Sc": 0.03}, "threshold_shift_V": 0.626, "largest_force_left_eV_per_angstrom": 0.111, "dopants": {"Sc": {"effective_coordination_number": 4.88, "oxygen_bond_angstrom": 2.067, "share_of_its_oxygens_on_Si": 0.3, "share_of_its_oxygens_on_Hf": 0.75}, "Zr": {"effective_coordination_number": 5.92, "oxygen_bond_angstrom": 2.113, "share_of_its_oxygens_on_Si": 0.1, "share_of_its_oxygens_on_Hf": 0.85}}, "Si_O_Si_bridges": 43, "oxygens_on_one_Si": 10, "O_O_bonds": 0}, "structure_from_the_learned_potentials": {"cell_angstrom": [10.5, 10.5, 29.0], "elements": "O O Si O O O O Si O O O Si O O O Si O Si Si O O O O O O O Si O Si Si O O O Si O O Si O Si O Si O O O O Si O O Si O Si O O O O Si O O Si O O Si Si O O Si Si O Si Si O O O O Hf O O O O O O O O O Hf Hf O Hf Hf O O Hf O Hf O O O Hf O Hf Hf O O O O O O Hf Hf O O O Hf Hf O O Hf O Hf O O Hf O O O Hf O O O O Hf Hf O Hf O O O Hf O O O O Hf Hf O O Zr O Zr O O Sc Zr O O O O O O O O Zr Sc Sc Sc O", "tags": "1000100110000110010010110010011010101111100110011111001110000100111100112212111222122212111221121121212122212211121212112222122111122211211121211111111111111111111111", "positions_angstrom": [[6.286, 9.081, 9.913], [10.329, 9.98, 5.476], [3.38, 1.358, 6.18], [6.757, 5.049, 8.373], [0.848, 9.242, 9.888], [6.169, 8.656, 5.676], [4.841, 9.188, 7.858], [2.133, 9.297, 10.911], [4.322, 8.797, 13.939], [3.032, 5.545, 5.251], [8.821, 7.913, 5.552], [7.364, 7.682, 6.22], [7.902, 3.769, 6.404], [8.34, 7.791, 10.586], [3.231, 2.197, 10.498], [0.332, 0.782, 6.295], [10.494, 8.426, 7.585], [4.18, 2.083, 9.195], [10.331, 9.633, 8.674], [9.469, 2.91, 8.4], [0.843, 4.54, 9.17], [4.723, 3.605, 9.0], [5.383, 6.078, 10.323], [5.222, 0.871, 9.496], [10.488, 4.592, 6.696], [1.016, 7.548, 5.286], [10.405, 3.276, 9.66], [3.54, 8.05, 5.914], [9.413, 3.357, 6.84], [4.925, 5.583, 14.53], [1.013, 10.194, 17.847], [0.295, 0.471, 7.898], [9.704, 3.64, 11.09], [10.304, 8.426, 5.954], [3.407, 6.128, 14.879], [1.853, 0.997, 5.859], [10.095, 2.65, 15.273], [7.473, 6.113, 12.265], [1.839, 1.743, 11.163], [6.041, 6.399, 15.34], [10.437, 3.53, 12.55], [9.912, 2.078, 5.972], [6.963, 6.157, 5.916], [6.382, 4.068, 11.034], [0.751, 1.939, 9.98], [3.625, 4.202, 6.017], [1.872, 6.428, 7.417], [9.896, 7.347, 12.698], [7.684, 8.561, 9.299], [3.552, 9.371, 10.107], [5.794, 4.646, 9.6], [7.856, 8.492, 13.39], [3.558, 1.579, 7.786], [3.666, 2.724, 5.328], [1.328, 2.694, 12.372], [4.932, 9.764, 9.363], [1.932, 0.23, 11.684], [4.324, 0.111, 5.712], [2.386, 6.914, 5.933], [5.187, 4.408, 6.385], [7.48, 7.823, 7.819], [8.311, 7.49, 12.19], [4.714, 9.126, 6.257], [2.556, 3.998, 7.241], [4.693, 7.538, 18.093], [10.236, 6.223, 13.875], [6.061, 5.54, 11.748], [0.376, 4.989, 13.053], [6.7, 4.818, 6.762], [1.29, 4.928, 7.653], [0.99, 6.724, 14.776], [8.768, 9.762, 9.064], [6.409, 5.78, 23.684], [1.159, 8.534, 21.924], [2.917, 3.471, 18.477], [1.15, 5.807, 21.732], [0.124, 4.048, 15.975], [8.099, 10.237, 18.001], [6.479, 7.185, 19.854], [4.663, 8.536, 21.912], [4.661, 0.561, 21.727], [6.409, 0.53, 23.68], [6.52, 1.934, 19.61], [2.906, 5.782, 23.678], [9.911, 9.654, 22.221], [8.157, 1.817, 23.317], [2.86, 9.969, 19.942], [8.158, 7.066, 23.314], [1.139, 0.86, 19.564], [4.537, 2.251, 18.034], [2.883, 4.717, 20.098], [4.659, 1.819, 23.311], [4.657, 3.285, 21.922], [4.601, 0.791, 19.569], [8.059, 7.396, 17.836], [9.908, 8.219, 23.749], [1.152, 9.46, 14.273], [8.19, 0.762, 19.715], [6.406, 8.222, 23.736], [4.654, 6.161, 19.648], [4.658, 7.071, 23.306], [0.802, 1.623, 15.124], [6.406, 2.971, 23.745], [6.452, 4.689, 20.126], [1.154, 3.282, 21.921], [9.906, 5.777, 23.684], [8.165, 8.531, 21.924], [1.614, 0.038, 15.897], [9.904, 4.401, 22.214], [9.905, 2.969, 23.742], [8.151, 4.507, 18.128], [10.002, 4.694, 19.949], [8.169, 6.01, 19.578], [2.905, 4.402, 22.214], [6.375, 9.919, 20.063], [2.912, 8.221, 23.735], [2.549, 7.951, 13.98], [9.912, 0.529, 23.693], [10.068, 3.578, 18.069], [2.9, 7.217, 19.854], [2.906, 2.97, 23.741], [2.912, 9.654, 22.21], [8.164, 0.555, 21.736], [4.66, 5.806, 21.729], [9.932, 9.955, 19.992], [1.157, 1.818, 23.313], [2.913, 0.53, 23.678], [1.31, 4.953, 18.013], [1.111, 7.602, 18.044], [9.18, 2.19, 16.572], [6.325, 3.538, 18.403], [6.409, 4.402, 22.216], [8.155, 3.278, 21.921], [1.156, 7.068, 23.313], [9.681, 2.024, 19.432], [6.644, 2.535, 16.674], [8.156, 5.805, 21.732], [1.136, 6.212, 19.634], [9.802, 7.239, 19.725], [4.731, 10.063, 17.955], [1.154, 0.559, 21.732], [9.5, 8.774, 16.053], [6.415, 9.654, 22.21], [4.724, 9.66, 15.608], [2.194, 8.135, 12.023], [4.713, 4.759, 18.197], [6.363, 8.656, 18.38], [6.593, 9.107, 16.25], [7.595, 0.706, 16.084], [5.074, 3.982, 14.715], [2.914, 1.951, 19.917], [7.713, 7.341, 15.621], [4.706, 2.455, 15.856], [3.002, 3.624, 16.388], [5.799, 0.819, 15.07], [1.233, 2.346, 18.132], [9.528, 2.949, 13.765], [8.949, 6.064, 14.791], [3.403, 0.823, 15.689], [2.884, 8.817, 16.172], [4.988, 5.758, 12.903], [9.883, 8.643, 18.111], [9.594, 9.35, 14.15], [2.934, 8.605, 18.316], [1.846, 5.173, 15.967], [8.69, 0.503, 14.544]]}, "structure_after_r2SCAN": {"cell_angstrom": [10.5, 10.5, 29.0], "elements": "O O Si O O O O Si O O O Si O O O Si O Si Si O O O O O O O Si O Si Si O O O Si O O Si O Si O Si O O O O Si O O Si O Si O O O O Si O O Si O O Si Si O O Si Si O Si Si O O O O Hf O O O O O O O O O Hf Hf O Hf Hf O O Hf O Hf O O O Hf O Hf Hf O O O O O O Hf Hf O O O Hf Hf O O Hf O Hf O O Hf O O O Hf O O O O Hf Hf O Hf O O O Hf O O O O Hf Hf O O Zr O Zr O O Sc Zr O O O O O O O O Zr Sc Sc Sc O", "tags": "1000100110000110010010110010011010101111100110011111001110000100111100112212111222122212111221121121212122212211121212112222122111122211211121211111111111111111111111", "positions_angstrom": [[6.293, 9.102, 9.908], [10.329, 9.98, 5.476], [3.38, 1.358, 6.18], [6.757, 5.049, 8.373], [0.829, 9.261, 9.892], [6.169, 8.656, 5.676], [4.841, 9.188, 7.858], [2.135, 9.325, 10.873], [4.307, 8.856, 13.766], [3.032, 5.545, 5.251], [8.821, 7.913, 5.552], [7.364, 7.682, 6.22], [7.902, 3.769, 6.404], [8.336, 7.761, 10.509], [3.225, 2.219, 10.486], [0.332, 0.782, 6.295], [10.494, 8.426, 7.585], [4.178, 2.089, 9.19], [10.331, 9.633, 8.674], [9.469, 2.91, 8.4], [0.859, 4.543, 9.168], [4.723, 3.605, 9.0], [5.356, 6.119, 10.241], [5.231, 0.888, 9.492], [10.488, 4.592, 6.696], [1.016, 7.548, 5.286], [10.408, 3.294, 9.639], [3.54, 8.05, 5.914], [9.413, 3.357, 6.84], [4.885, 5.684, 14.41], [1.009, 10.306, 17.648], [0.295, 0.471, 7.898], [9.684, 3.696, 11.038], [10.304, 8.426, 5.954], [3.37, 6.202, 14.787], [1.853, 0.997, 5.859], [10.024, 2.716, 15.144], [7.425, 6.149, 12.22], [1.831, 1.767, 11.142], [5.991, 6.489, 15.236], [10.414, 3.583, 12.484], [9.912, 2.078, 5.972], [6.963, 6.157, 5.916], [6.322, 4.121, 11.04], [0.736, 1.949, 9.97], [3.625, 4.202, 6.017], [1.872, 6.428, 7.417], [9.879, 7.37, 12.579], [7.678, 8.577, 9.267], [3.548, 9.411, 10.075], [5.774, 4.663, 9.58], [7.844, 8.529, 13.284], [3.558, 1.579, 7.786], [3.666, 2.724, 5.328], [1.299, 2.727, 12.339], [4.941, 9.785, 9.351], [1.937, 0.252, 11.655], [4.324, 0.111, 5.712], [2.386, 6.914, 5.933], [5.187, 4.408, 6.385], [7.48, 7.823, 7.819], [8.288, 7.498, 12.105], [4.714, 9.126, 6.257], [2.556, 3.998, 7.241], [4.678, 7.653, 17.88], [10.21, 6.277, 13.776], [6.004, 5.618, 11.686], [0.392, 5.026, 13.009], [6.7, 4.818, 6.762], [1.29, 4.928, 7.653], [0.943, 6.817, 14.673], [8.765, 9.777, 9.056], [6.392, 5.939, 23.458], [1.142, 8.693, 21.698], [2.896, 3.579, 18.269], [1.134, 5.966, 21.506], [0.066, 4.112, 15.825], [8.076, 10.337, 17.797], [6.456, 7.328, 19.655], [4.646, 8.695, 21.686], [4.645, 0.72, 21.501], [6.393, 0.689, 23.454], [6.507, 2.07, 19.373], [2.89, 5.941, 23.452], [9.895, 9.813, 21.995], [8.14, 1.976, 23.09], [2.846, 10.101, 19.729], [8.141, 7.225, 23.088], [1.12, 0.983, 19.353], [4.512, 2.357, 17.81], [2.874, 4.851, 19.875], [4.642, 1.978, 23.084], [4.641, 3.444, 21.695], [4.59, 0.92, 19.341], [8.033, 7.507, 17.641], [9.892, 8.378, 23.522], [1.13, 9.521, 14.106], [8.168, 0.89, 19.492], [6.39, 8.38, 23.51], [4.636, 6.278, 19.414], [4.642, 7.23, 23.079], [0.721, 1.683, 14.992], [6.39, 3.13, 23.519], [6.423, 4.828, 19.893], [1.138, 3.441, 21.695], [9.889, 5.936, 23.458], [8.148, 8.69, 21.697], [1.602, 0.117, 15.699], [9.887, 4.56, 21.988], [9.889, 3.128, 23.515], [8.128, 4.628, 17.918], [9.98, 4.838, 19.739], [8.139, 6.15, 19.352], [2.889, 4.561, 21.988], [6.357, 10.058, 19.846], [2.895, 8.38, 23.509], [2.539, 8.002, 13.885], [9.895, 0.688, 23.467], [10.033, 3.696, 17.896], [2.882, 7.346, 19.641], [2.89, 3.129, 23.515], [2.895, 9.812, 21.984], [8.148, 0.714, 21.51], [4.643, 5.965, 21.502], [9.909, 10.092, 19.781], [1.14, 1.976, 23.087], [2.896, 0.688, 23.452], [1.291, 5.064, 17.81], [1.089, 7.722, 17.837], [9.116, 2.258, 16.438], [6.311, 3.667, 18.162], [6.392, 4.561, 21.989], [8.139, 3.437, 21.695], [1.139, 7.227, 23.086], [9.648, 2.158, 19.248], [6.606, 2.644, 16.446], [8.139, 5.964, 21.506], [1.114, 6.348, 19.409], [9.775, 7.376, 19.52], [4.712, 10.177, 17.739], [1.138, 0.718, 21.506], [9.475, 8.874, 15.868], [6.399, 9.813, 21.984], [4.712, 9.757, 15.404], [2.18, 8.132, 11.942], [4.693, 4.872, 17.963], [6.342, 8.779, 18.179], [6.574, 9.21, 16.051], [7.566, 0.799, 15.875], [5.05, 4.08, 14.512], [2.906, 2.076, 19.708], [7.673, 7.44, 15.442], [4.674, 2.541, 15.633], [2.96, 3.69, 16.183], [5.781, 0.904, 14.86], [1.2, 2.469, 17.957], [9.44, 3.03, 13.655], [8.912, 6.13, 14.672], [3.37, 0.91, 15.453], [2.872, 8.906, 15.987], [4.91, 5.937, 12.796], [9.859, 8.766, 17.911], [9.59, 9.43, 13.958], [2.913, 8.723, 18.119], [1.794, 5.223, 15.781], [8.668, 0.576, 14.351]]}, "run_times": ["melt and quench of 2 cells with the learned potential PET-MAD, 64 runs (166 atoms): 2,042 to 5,586 s each on 4 vCPUs (AMD EPYC, Intel Xeon).", "r²SCAN relaxation, 128 runs (166 atoms): 121 to 901 s each on 16 vCPUs (AMD EPYC, Intel Xeon).", "HSE06 single point, 4 runs (166 atoms): 577 to 1,641 s each on 16 vCPUs (AMD EPYC, Intel Xeon)."]}